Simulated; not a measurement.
{"formula": "MnRuAl2", "space_group": "P4/mmm", "property": "relaxed structure and formation energy", "method": {"name": "r²SCAN", "program": "dft", "known_error": "On magnetic metals in our tests, it missed measured formation enthalpies by 0.08 eV per atom and volumes by 2% on average. Its competing phases and elements may have used any of our builds. Put on one zero, their energies agreed within 0.13 meV per atom in nine of ten, but about one magnetic run in fifty ended in another state."}, "notes": ["A learned potential took the relaxation's first steps, and DFT finished it. No distortion of lower symmetry was looked for, except any that an order of spins or orbitals brings, so the crystal may be unstable against one.", "The hull is built from a list of measured and predicted phases of these elements, in the same method. Most of those were relaxed by a learned potential and then loosely by DFT, which in a few left the potential's cell as it was.", "In our tests the cohesive energies of 22 transition metals missed by 0.4 eV per atom on average, and a compound carries its elements' errors in proportion.", "The states at the Fermi level are averaged over about 0.1 eV.", "The formation energy is relative to antiferromagnetic δ-Mn (lower in r²SCAN than its usual form), hcp Ru and fcc Al.", "r²SCAN can give a metal moments that are too large, or that the real one lacks, and can choose the wrong order."], "caution": "Some of these results are doubtful; see the notes after them.", "structure": {"cell": {"a": 3.09, "c": 5.725}, "sites": [["Mn", "1a", 0, 0, 0], ["Ru", "1b", 0, 0, 0.5], ["Al", "2h", 0.5, 0.5, 0.261]], "relaxed_in": "r²SCAN", "before_relaxation": {"source": "a calculated one from the Alexandria database", "space_group": "P4/mmm", "cell": {"a": 3.007, "c": 5.984}, "sites": [["Mn", "1a", 0, 0, 0], ["Ru", "1b", 0, 0, 0.5], ["Al", "2h", 0.5, 0.5, 0.2622]]}}, "values": {"formation_energy_eV_per_atom": -0.573, "energy_above_hull_meV_per_atom": 8, "cohesive_energy_eV_per_atom": 4.75, "band_gap_eV": 0.0, "states_at_fermi_level_per_eV_per_atom": 0.23, "unenhanced_sommerfeld_coefficient_mJ_per_K2_per_mol_of_atoms": 0.55, "density_g_per_cm3": 6.38, "volume_Å3_per_atom": 13.67, "magnetic_order": "antiferromagnetic", "kind_of_order_is_decided_in_this_method": true, "net_moment_μB_per_formula_unit": 0.0, "dimensions_of_bonding": 3, "is_polar": false, "nearest_neighbours_Å": {"Ru–Al": 2.58, "Mn–Al": 2.65}, "neighbours": {"Mn": "8 Al at 2.65 Å, 2 Ru at 2.86 Å and 4 Mn at 3.09 Å", "Ru": "8 Al at 2.58 Å, 2 Mn at 2.86 Å and 4 Ru at 3.09 Å", "Al": "4 Ru at 2.58 Å, 4 Mn at 2.65 Å and 2 Al at 2.74 and 2.99 Å"}, "lowest_mixture_of_other_formulas": [{"formula": "RuAl2", "space_group": "Fddd", "share_of_atoms": 0.462, "formation_energy_eV_per_atom": -0.769, "structure_is_from": "the Materials Project"}, {"formula": "Mn3Al", "space_group": "I4/mmm", "share_of_atoms": 0.308, "formation_energy_eV_per_atom": -0.186, "structure_is_from": "our own calculations"}, {"formula": "MnRu5Al6", "space_group": "Immm", "share_of_atoms": 0.231, "formation_energy_eV_per_atom": -0.73, "structure_is_by_analogy": true}], "energy_above_that_mixture_meV_per_atom": 8}, "notes_on_the_results": {"notes": ["Another structure of this formula, one built by analogy with a form of NiRuAl₂, in space group Fm-3m, lies 30 meV per atom above the crystal.", "In its magnetic order, a distortion strains the crystal by up to 0.5%, which is averaged out in the structure that is given.", "Its electrons could fill whole bands, but these overlap the next by at least 0.77 eV."]}, "run_times": {"relaxation_and_ground_state": ["The learned potential PET-OMat, first guess at the structure, which DFT may not use (4 atoms): 8 s on 4 vCPUs (Intel Xeon).", "r²SCAN single point, 11 runs (spin-polarised): from 5 s (4 atoms, 192 k-points) to 13 s (8 atoms, 400 k-points, light settings) on 4 vCPUs (AMD EPYC), summing to 1.7 min.", "r²SCAN single point, 2 runs (spin-polarised): 10 s (8 atoms, 792 k-points) and 11 s (16 atoms, 250 k-points, light settings) on 16 vCPUs (AMD EPYC).", "r²SCAN relaxation (4 atoms, 720 k-points, spin-polarised, 6 steps): 14 s on 4 vCPUs (AMD EPYC).", "r²SCAN relaxation, 2 runs (spin-polarised): 15 s (8 atoms, 360 k-points, 6 steps) and 20 s (4 atoms, 3,872 k-points, 5 steps) on 16 vCPUs (AMD EPYC).", "r²SCAN single point with band energies (8 atoms, 792 k-points, bands at 328 k-points, spin-polarised): 19 s on 16 vCPUs (AMD EPYC).", "Together these used 28 vCPU-minutes."]}}